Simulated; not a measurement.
{"formula": "Eu4LuSn3S12", "space_group": "Pmc2_1", "property": "relaxed structure and formation energy", "method": {"name": "r²SCAN", "program": "dft", "known_error": "On compounds other than oxides and halides in our tests, it missed measured formation enthalpies by 0.06 eV per atom and volumes by 1.6% on average. Its competing phases and elements may have used any of our builds. Put on one zero, their energies agreed within 0.13 meV per atom in nine of ten, but about one magnetic run in fifty ended in another state."}, "notes": ["A learned potential took the relaxation's first steps, and DFT finished it. No distortion of lower symmetry was looked for, except any that an order of spins or orbitals brings, so the crystal may be unstable against one.", "The values with spin–orbit coupling rest on a further run, with no atom moved and the spins started along c. All the others leave it out.", "The hull is built from a list of measured and predicted phases of these elements, in the same method. Most of those were relaxed by a learned potential and then loosely by DFT, which in a few left the potential's cell as it was.", "A label such as Eu1 counts that element's sites, in the structure's order.", "Our list of phases has no other structure of this formula, so none was compared.", "r²SCAN can make the volume of a compound of divalent Eu 5% too small.", "r²SCAN can choose the wrong magnetic order in a metal."], "caution": "Some of these results are doubtful; see the notes after them.", "values": {"formation_energy_eV_per_atom": -1.563, "energy_above_hull_meV_per_atom": 0, "cohesive_energy_eV_per_atom": 4.48, "band_gap_eV": 0.0, "states_at_fermi_level_per_eV_per_atom": null, "unenhanced_sommerfeld_coefficient_mJ_per_K2_per_mol_of_atoms": null, "density_g_per_cm3": 5.58, "volume_Å3_per_atom": 22.67, "magnetic_order": "ferrimagnetic", "kind_of_order_is_decided_in_this_method": false, "net_moment_μB_per_formula_unit": 13.51, "formation_energy_with_spin_orbit_eV_per_atom": -1.566, "band_gap_with_spin_orbit_eV": 0.0, "states_at_fermi_level_with_spin_orbit_per_eV_per_atom": null, "dimensions_of_bonding": 3, "is_polar": true, "nearest_neighbours_Å": {"Sn–S": 2.46, "Lu–S": 2.73, "Eu–S": 2.95}, "neighbours": {"Eu1 and Eu4": "9 S at 2.95 to 3.48 Å", "Eu2 and Eu3": "8 S at 2.96 to 3.18 Å", "Lu": "7 S at 2.73 to 2.77 Å", "Sn1 and Sn2": "6 S at 2.50 to 2.63 Å [SnS₆ octahedron, angles 82 to 99°]", "Sn3": "5 S (1 at 2.46, 2 at 2.48 and 2 at 2.51 Å) [SnS₅ trigonal bipyramid]", "S1": "2 Sn at 2.59 Å, 1 Lu at 2.73 Å and 2 Eu at 3.32 and 3.40 Å", "S2 and S3": "2 Sn at 2.60 to 2.63 Å, 1 Lu at 2.74 to 2.77 Å and 1 Eu at 2.96 to 3.00 Å", "S4 and S5": "2 Sn at 2.48 to 2.59 Å (99 to 105° apart) and 3 Eu at 3.02 to 3.48 Å", "S6 and S7": "1 Sn at 2.55 to 2.56 Å, 2 Lu at 2.76 to 2.77 Å and 2 Eu at 3.04 to 3.06 Å", "S8, S9, S10, S11 and S12": "1 Sn at 2.46 to 2.51 Å and 4 Eu at 2.95 to 3.13 Å"}, "shortest_distances_of_other_pairs_Å": {"Eu–Sn": 3.92, "Eu–Eu": 3.93, "Lu–Lu": 3.93, "Sn–Sn": 3.93}, "lowest_mixture_of_other_formulas": [{"formula": "Eu5Sn3S12", "space_group": "Pmc2_1", "share_of_atoms": 0.7, "formation_energy_eV_per_atom": -1.538}, {"formula": "EuLu2S4", "space_group": "Pnma", "share_of_atoms": 0.175, "formation_energy_eV_per_atom": -2.402, "structure_is_by_analogy": true}, {"formula": "SnS2", "space_group": "P-3m1", "share_of_atoms": 0.075, "formation_energy_eV_per_atom": -0.492, "structure_is_from": "the Materials Project"}, {"formula": "Sn2S3", "space_group": "Pnma", "share_of_atoms": 0.05, "formation_energy_eV_per_atom": -0.491, "structure_is_from": "the Materials Project"}], "energy_above_that_mixture_meV_per_atom": -5}, "measured": ["Measured on Eu4LuSn3S12 (orthorhombic): density 5.595 g/cm³ (calculated from X-ray cell)."], "structure": {"cell": {"a": 3.929, "b": 20.179, "c": 11.44}, "sites": [["Eu", "2a", 0, 0.086, 0], ["Eu", "2a", 0, 0.2581, 0.2242], ["Eu", "2a", 0, 0.3787, 0.5895], ["Eu", "2a", 0, 0.4139, 0.9647], ["Lu", "2a", 0, 0.103, 0.6391], ["Sn", "2b", 0.5, 0.0868, 0.3323], ["Sn", "2b", 0.5, 0.2471, 0.8139], ["Sn", "2b", 0.5, 0.4225, 0.3028], ["S", "2a", 0, 0.0135, 0.2603], ["S", "2a", 0, 0.1569, 0.4162], ["S", "2a", 0, 0.238, 0.662], ["S", "2a", 0, 0.2462, 0.9608], ["S", "2a", 0, 0.4884, 0.239], ["S", "2b", 0.5, 0.0288, 0.5302], ["S", "2b", 0.5, 0.1205, 0.8061], ["S", "2b", 0.5, 0.1553, 0.1504], ["S", "2b", 0.5, 0.317, 0.4107], ["S", "2b", 0.5, 0.3517, 0.1224], ["S", "2b", 0.5, 0.3704, 0.7844], ["S", "2b", 0.5, 0.4776, 0.4999]], "relaxed_in": "r²SCAN", "before_relaxation": {"source": "a calculated one from the Materials Project", "space_group": "Pmc2_1", "cell": {"a": 3.971, "b": 20.356, "c": 11.512}, "sites": [["Eu", "2a", 0, 0.0845, 0], ["Eu", "2a", 0, 0.2593, 0.2224], ["Eu", "2a", 0, 0.3818, 0.5856], ["Eu", "2a", 0, 0.412, 0.9604], ["Lu", "2a", 0, 0.1047, 0.6395], ["Sn", "2b", 0.5, 0.0875, 0.3316], ["Sn", "2b", 0.5, 0.2496, 0.8108], ["Sn", "2b", 0.5, 0.4248, 0.2999], ["S", "2a", 0, 0.0119, 0.2621], ["S", "2a", 0, 0.158, 0.415], ["S", "2a", 0, 0.2393, 0.6595], ["S", "2a", 0, 0.2522, 0.9591], ["S", "2a", 0, 0.4912, 0.2373], ["S", "2b", 0.5, 0.0306, 0.5319], ["S", "2b", 0.5, 0.1218, 0.8065], ["S", "2b", 0.5, 0.1553, 0.1474], ["S", "2b", 0.5, 0.3192, 0.4081], ["S", "2b", 0.5, 0.3523, 0.1204], ["S", "2b", 0.5, 0.3725, 0.7789], ["S", "2b", 0.5, 0.4803, 0.4965]]}}, "notes_on_the_results": {"notes": ["Through its 9 S, Eu1 shares faces with 3 Eu and 2 Lu, edges with 6 Sn, and corners with 5 Eu and 4 Lu. Through their 8 S, Eu2 and Eu3 each share faces with 4 Eu, edges with 1 Eu and 4 Sn, and corners with 6 Eu, 1 Lu and 2 Sn. Through its 9 S, Eu4 shares faces with 5 Eu, edges with 6 Sn, and corners with 9 Eu. Through its 7 S, Lu shares faces with 2 Eu, edges with 2 Lu and 4 Sn, and corners with 6 Eu and 2 Sn. Through its 6 S, Sn1 shares edges with 6 Eu, 2 Lu and 2 Sn, and corners with 2 Lu. Through its 6 S, Sn2 shares edges with 6 Eu, 2 Lu and 2 Sn, and corners with 2 Eu. Through its 5 S, Sn3 shares edges with 8 Eu, and corners with 2 Eu and 2 Sn (Sn–S–Sn 105°).", "The formation energy is relative to distorted bcc Eu (antiferromagnetic in r²SCAN), hcp Lu (ferromagnetic in r²SCAN, unlike the real metal; the moments lower that metal by about 25 meV per Lu atom), grey Sn and orthorhombic S₈.", "The relaxed crystal is itself among the listed phases, one from the Materials Project, and the Materials Project or the COD lists a sample in its space group.", "The magnetic order is undecided, since the lowest states are too close to rank with confidence.", "It has no gap, as the valence and conduction bands overlap, by at least 0.06 eV. r²SCAN puts europium's filled 4f states too high, which often closes a gap, and then makes its magnetic order unreliable. In that functional the crystal's electrons nearly fill whole bands, so the real one may well be a semiconductor.", "No value is given for the states at the Fermi level or the Sommerfeld coefficient, since the states vary too steeply with energy there for an average to describe them."]}, "run_times": {"relaxation_and_ground_state": ["The learned potential PET-OMat, first guess at the structure, which DFT may not use (40 atoms): 15 s on 4 vCPUs (AMD EPYC).", "r²SCAN single point, 4 runs (spin-polarised): from 3.9 min (40 atoms, 10 k-points) to 24 min (80 atoms, 30 k-points, light settings) on 16 vCPUs (AMD EPYC), summing to 57 min.", "r²SCAN single point, 31 runs (spin-polarised): from 9.8 min to 2.8 h (both of those: 40 atoms, 60 k-points, light settings) on 32 vCPUs, summing to 23 h.", "r²SCAN relaxation, with its SCF unconverged (40 atoms, 40 k-points, spin-polarised): 21 min on 16 vCPUs (AMD EPYC).", "r²SCAN relaxation (40 atoms, 40 k-points, spin-polarised, 9 steps): 3.1 h on 32 vCPUs (AMD EPYC).", "r²SCAN single point, 28 runs (spin-polarised): from 1.8 min (40 atoms, 60 k-points, light settings) to 5.3 min (80 atoms, 54 k-points) on 16 vCPUs (AMD EPYC), summing to 74 min.", "r²SCAN single point, with its SCF unconverged, 24 runs (spin-polarised): from 10 min (40 atoms, 60 k-points, light settings) to 41 min (40 atoms, 108 k-points) on 16 vCPUs, summing to 7.0 h.", "r²SCAN single point, unfinished (80 atoms, 24 k-points, spin-polarised, light settings): 5.0 h on 32 vCPUs (AMD EPYC).", "r²SCAN single point with band energies (40 atoms, 108 k-points, bands at 90 k-points, spin-polarised): 5.8 min on 16 vCPUs (AMD EPYC).", "r²SCAN single point with density of states (40 atoms, 24 k-points, 192-point k-mesh for the density of states, spin-polarised): 3.0 min on 16 vCPUs (AMD EPYC).", "r²SCAN+SOC single point with density of states (40 atoms, 24 k-points, 192-point k-mesh for the density of states): 6.2 min on 16 vCPUs (AMD EPYC).", "Together these used 1141 vCPU-hours."]}}